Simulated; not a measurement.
{"formula": "CoRuSi", "space_group": "P4/nmm", "property": "electric field gradients and quadrupole couplings", "method": {"name": "r²SCAN", "program": "dft", "known_error": "In our tests on 74 crystals, none a known magnet or with a U, 83 quadrupole couplings lay typically 10% from the measured ones, but small ones can be far off, and in four salts with nearly degenerate d orbitals Fe's Mössbauer splittings were mostly 1.6 to 3 times too large."}, "notes": ["The gradients are for atoms at rest. Vzz is the tensor's principal value of largest size. A coupling is the size of eQVzz/h, for the isotope's tabulated quadrupole moment Q (Stone, IAEA, INDC(NDS)-0833, 2021).", "The gradients are those of the magnetic state, whose order, uneven filling of the orbitals or slight distortion can give a site a gradient or an asymmetry that the structure's symmetry forbids. Where it makes a site's atoms differ, the largest is given. An NQR line leaves out the hyperfine field of that order, which would split it.", "The remaining notes are on the crystal's structure and ground state.", "r²SCAN puts the magnetic metals Cr, Fe and Co too low in energy beside many of their compounds, so one that has been made can seem unstable, most of all where that element is among its competing phases.", "r²SCAN can give a metal moments that are too large, or that the real one lacks, and can choose the wrong order."], "caution": "Some of these results are doubtful; see the notes after them.", "values": {"sites": {"Co": {"Vzz_1e21_V_per_m2": 2.11, "asymmetry": 0.0, "Vzz_axis": "along c", "isotope": "59Co", "quadrupole_coupling_size_MHz": 21.4, "highest_NQR_line_MHz": 4.58}, "Ru": {"Vzz_1e21_V_per_m2": -9.53, "asymmetry": 0.0, "isotope": "101Ru", "quadrupole_coupling_size_MHz": 106, "highest_NQR_line_MHz": 31.8}, "Si": {"Vzz_1e21_V_per_m2": -1.68, "asymmetry": 0.0}}}, "structure": {"origin_choice": 2, "cell": {"a": 3.52, "c": 5.905}, "sites": [["Co", "2a", 0.75, 0.25, 0], ["Ru", "2c", 0.25, 0.25, 0.3416], ["Si", "2c", 0.25, 0.25, 0.7419]], "relaxed_in": "r²SCAN", "starting_structure": "a calculated one from the Alexandria database"}, "ground_state": {"method": "r²SCAN", "program": "dft", "energy_above_hull_meV_per_atom": 115, "magnetic_order": "antiferromagnetic"}, "notes_on_the_results": {"notes": ["By Löwdin's projections, Co's d orbitals hold 7.87 electrons, and dxy + dx²−y² − (dxz + dyz)/2 − dz² is +0.06, with z along the axis of Vzz. These counts move charge from anions to cations, so they compare only between sites with like neighbours, and to about 0.03 electron. A positive imbalance makes Vzz more positive, but uneven p orbitals, which aren't counted, often outweigh it.", "At Ru and Si, a coarser mesh of k-points may change the gradient by up to a quarter, or by 0.04 × 10²¹ V/m² where it is small.", "The remaining notes are on the crystal's structure and ground state.", "The ground state leaves out spin–orbit coupling, which is strong on Ru, and can change or remove the moments, and with them the order and any gap."]}, "run_times": {"this_property": ["r²SCAN single point with electric field gradients, 2 runs (12 atoms, spin-polarised): 10 s (588 k-points) and 38 s (1,296 k-points) on 16 vCPUs.", "r²SCAN single point (12 atoms, 588 k-points, spin-polarised): 32 s on 16 vCPUs (Intel Xeon).", "Together these used 21 vCPU-minutes."]}}